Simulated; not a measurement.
{"formula": "GdP7", "space_group": "P2_1/c", "property": "relaxed structure and formation energy", "method": {"name": "r²SCAN", "program": "dft", "known_error": "On compounds other than oxides and halides in our tests, it missed measured formation enthalpies by 0.06 eV per atom and volumes by 1.6% on average. Its competing phases and elements may have used any of our builds. Put on one zero, their energies agreed within 0.13 meV per atom in nine of ten, but about one magnetic run in fifty ended in another state."}, "notes": ["A learned potential took the relaxation's first steps, and DFT finished it. No distortion of lower symmetry was looked for, except any that an order of spins or orbitals brings, so the crystal may be unstable against one.", "The hull is built from a list of measured and predicted phases of these elements, in the same method. Most of those were relaxed by a learned potential and then loosely by DFT, which in a few left the potential's cell as it was.", "A label such as P1 counts that element's sites, in the structure's order.", "Our list of phases has no other structure of this formula, so none was compared.", "r²SCAN can choose the wrong magnetic order, or give one to a crystal that really has none."], "caution": "Some of these results are doubtful; see the notes after them.", "structure": {"cell": {"a": 6.832, "b": 11.576, "c": 10.103, "beta": 128.95}, "sites": [["Gd", "4e", 0.1114, 0.1521, 0.2162], ["P", "4e", 0.1647, 0.0128, 0.5056], ["P", "4e", 0.2564, 0.5971, 0.6724], ["P", "4e", 0.284, 0.7201, 0.2502], ["P", "4e", 0.3042, 0.6622, 0.0493], ["P", "4e", 0.3078, 0.0325, 0.909], ["P", "4e", 0.3079, 0.1906, 0.0279], ["P", "4e", 0.3613, 0.1151, 0.7379]], "relaxed_in": "r²SCAN", "before_relaxation": {"source": "a guess, made by putting other elements into another crystal's structure, and relaxing or resizing it with learned potentials", "space_group": "P2_1/c", "cell": {"a": 6.804, "b": 11.52, "c": 10.108, "beta": 128.9}, "sites": [["Gd", "4e", 0.1144, 0.152, 0.2174], ["P", "4e", 0.1643, 0.0127, 0.5049], ["P", "4e", 0.2537, 0.5979, 0.6684], ["P", "4e", 0.2843, 0.7195, 0.2523], ["P", "4e", 0.2988, 0.6634, 0.0495], ["P", "4e", 0.3076, 0.0332, 0.9077], ["P", "4e", 0.3077, 0.1933, 0.025], ["P", "4e", 0.3604, 0.1141, 0.7365]]}}, "values": {"formation_energy_eV_per_atom": -0.445, "energy_above_hull_meV_per_atom": 33, "cohesive_energy_eV_per_atom": 3.91, "band_gap_eV": 0.82, "gap_is_direct": false, "least_direct_gap_eV": 0.97, "density_g_per_cm3": 4.0, "volume_Å3_per_atom": 19.42, "magnetic_order": "antiferromagnetic", "kind_of_order_is_decided_in_this_method": false, "net_moment_μB_per_formula_unit": 0.0, "dimensions_of_bonding": 3, "is_polar": false, "nearest_neighbours_Å": {"P–P": 2.16, "Gd–P": 2.97}, "neighbours": {"Gd": "10 P at 2.97 to 3.21 Å", "P1, P5 and P7": "3 P at 2.16 to 2.20 Å and 1 Gd at 3.12 to 3.15 Å", "P2, P4 and P6": "2 P at 2.16 to 2.25 Å (87 to 104° apart) and 2 Gd at 2.97 to 3.21 Å", "P3": "3 P (2 at 2.22 and 1 at 2.25 Å) and 1 Gd at 3.03 Å"}, "lowest_mixture_of_other_formulas": [{"formula": "GdP5", "space_group": "P2_1/m", "share_of_atoms": 0.75, "formation_energy_eV_per_atom": -0.638, "structure_is_from": "the Materials Project"}, {"formula": "P", "share_of_atoms": 0.25}], "energy_above_that_mixture_meV_per_atom": 33}, "notes_on_the_results": {"notes": ["Through its 10 P, Gd shares an edge with 1 Gd, and corners with 4 Gd.", "The formation energy is relative to ferromagnetic hcp Gd and black P (measured enthalpies usually start from red P or else from white P, which lies higher).", "The relaxed crystal is itself among the listed phases, one built by analogy with a form of LaP₇.", "The magnetic order is undecided, since the lowest states are too close to rank with confidence.", "The band gap is indirect, from a point near k = (0.21, 0.32, 0.2) to a point near k = (0.52, 0.19, −0.08). At their nearest, the two edges' k-points lie 0.28 Å⁻¹ apart. The least direct gap lies at a point near k = (0.41, 0, −0.84). Here k is in the reciprocal axes of the conventional cell.", "At its size, the gap in r²SCAN is typically 20 to 40% too narrow, by our tests, and can be under half the real one."]}, "run_times": {"relaxation_and_ground_state": ["The learned potential PET-OMat, first guess at the structure, which DFT may not use (32 atoms): 15 s on 4 vCPUs (Intel Xeon).", "r²SCAN single point, 21 runs (spin-polarised): from 14 s (32 atoms, 36 k-points, light settings) to 71 s (32 atoms, 72 k-points) on 16 vCPUs (Intel Xeon), summing to 12 min.", "r²SCAN relaxation (32 atoms, 36 k-points, spin-polarised, 7 steps): 58 s on 16 vCPUs (Intel Xeon).", "r²SCAN single point with band energies, 3 runs (32 atoms, 72 k-points, spin-polarised): from 1.8 min (bands at 30 k-points) to 3.6 min (bands at 100 k-points) on 16 vCPUs (Intel Xeon), summing to 8.2 min.", "Together these used 5.8 vCPU-hours."]}}